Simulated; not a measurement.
{"formula": "Ag2CuF6", "space_group": "P2_1/c", "property": "band gap", "method": {"name": "HSE06, without phonons or spin–orbit coupling", "program": "dft", "known_error": "In our tests on 44 magnetic insulators of 3d metals, HSE06 missed the measured gap, mostly an edge of absorption, by 0.7 eV on average, and was usually too wide."}, "notes": ["Whether the gap is direct is judged in the zone of the magnetic cell, which is twice as large as the crystal's primitive cell and folds its bands.", "HSE06 can hold up moments and open a false gap in a compound of more than divalent copper that is really a metal.", "The remaining notes are on the crystal's structure and ground state.", "r²SCAN can choose the wrong magnetic order, or give one to a crystal that really has none."], "caution": "The crystal's structure or ground state is in some doubt; see the notes after the results.", "structure": {"cell": {"a": 4.849, "b": 4.848, "c": 11.042, "beta": 109.87}, "sites": [["Ag", "4e", 0.3325, 0.0141, 0.3348], ["Cu", "2a", 0, 0, 0], ["F", "4e", 0.0706, 0.6859, 0.3617], ["F", "4e", 0.2589, 0.2167, 0.4921], ["F", "4e", 0.3548, 0.6761, 0.6616]], "relaxed_in": "r²SCAN", "starting_structure": "a calculated one from the Open Quantum Materials Database"}, "values": {"band_gap_eV": 1.81, "gap_type": "direct", "least_direct_gap_eV": 1.81, "sizes_of_the_largest_moments_within_atomic_spheres_μB": {"Cu": 0.82, "Ag": 0.62, "F": 0.16}}, "ground_state": {"method": "r²SCAN", "program": "dft", "energy_above_hull_meV_per_atom": 19, "band_gap_eV": 0.05, "magnetic_order": "antiferromagnetic"}, "notes_on_the_results": {"notes": ["The remaining notes are on the crystal's structure and ground state.", "The crystal's relaxation began in space group P4_2/mnm with 18 atoms in the primitive cell, and didn't keep that symmetry.", "Against the structure on which the magnetic orders were first compared, the lowest one's relaxation strains the crystal by up to 6.4% and shifts atoms by up to 0.21 Å."]}, "run_times": {"this_property": ["HSE06 single point with band energies, 2 runs (36 atoms, 18 k-points, spin-polarised): 77 s (bands at 6 k-points) and 83 s (bands at 5 k-points) on 32 vCPUs (AMD EPYC)."]}}